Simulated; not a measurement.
{"formula": "CaZr2F10", "space_group": "C2/c", "property": "spin–orbit splittings at the band edges", "method": {"name": "r²SCAN with spin–orbit coupling", "program": "dft", "known_error": "In our tests on 11 semiconductors with no atom heavier than tellurium, r²SCAN's split-off energies were typically 5% under the measured ones (in Carrier and Wei, arXiv:cond-mat/0403409), while its gaps are usually too narrow, and its spin splittings have had only one test against measurement (Sakano et al., arXiv:1205.3005)."}, "notes": ["The bands, and so the gap, were made self-consistent with spin–orbit coupling, with no atom moved.", "The crystal has an inversion, which with time reversal keeps every level twofold, so no band's spins are split.", "The remaining notes are on the crystal's structure and ground state.", "The gap of a halide in r²SCAN is typically 25 to 35% too narrow, by our tests."], "values": {"r²SCAN_gap_without_the_coupling_eV": 6.67, "r²SCAN_gap_with_the_coupling_eV": 6.66, "valence_top_at": "Γ", "conduction_bottom_at": "Γ", "valence_spin_splitting_meV": 0, "valence_spin_splitting_coefficient_α_eV_Å": 0, "conduction_spin_splitting_meV": 0, "conduction_spin_splitting_coefficient_α_eV_Å": 0}, "structure": {"cell": {"a": 5.582, "b": 15.822, "c": 8.809, "beta": 106.37}, "sites": [["Ca", "4e", 0, 0.0709, 0.25], ["Zr", "8f", 0.1821, 0.3508, 0.0742], ["F", "4e", 0, 0.3245, 0.25], ["F", "4e", 0, 0.8101, 0.25], ["F", "8f", 0.1206, 0.2167, 0.0673], ["F", "8f", 0.1529, 0.3654, 0.5786], ["F", "8f", 0.1883, 0.0656, 0.0546], ["F", "8f", 0.2389, 0.4551, 0.2064]], "relaxed_in": "r²SCAN", "starting_structure": "a guess, made by putting other elements into another crystal's structure, and relaxing or resizing it with learned potentials"}, "ground_state": {"method": "r²SCAN", "program": "dft", "energy_above_hull_meV_per_atom": 36, "magnetic_order": "none"}, "notes_on_the_results": {"notes": ["Without the coupling, neither edge is a threefold level that lies clear of the other bands, so no split-off energy is given."]}, "run_times": {"this_property": ["r²SCAN+SOC single point with band energies (26 atoms, 24 k-points, with a search for the band edges over many further k-points): 26 s on 16 vCPUs (AMD EPYC)."]}}